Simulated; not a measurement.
{"step": "Al(C2H5)2I* → Al(C2H5)2* + I*", "face": "Al₃Sc(111)", "about": "Part of a network of reactions for the thermal atomic layer deposition of Al3Sc on itself. The slab was cut from the crystal at rev-vdW-DF2's lattice (a = 4.094 Å), and is 7.3 Å thick, with its lowest 50% of atoms held and Al and Sc outermost. In rev-vdW-DF2 it had the lowest surface energy of 9 endings of 5 low-index faces that aren't polar, each in its smallest cell, at chemical potentials midway between those of the film's equilibria with its two neighbouring solids. In rev-vdW-DF2's tests of this slab with Cl, CO and an adatom, a finer k-mesh than the energies' moved an energy of adsorption by up to 0.03 eV (2.3%), a wider cell (where the site was the same) by 0.04 eV (2.8%), and more held layers by 0.11 eV (7.6%), where the percentages are of those energies' mean size.", "method": "Plane-wave PAW DFT in our DFT code. rev-vdW-DF2 made the structures and vibrations, from starts that learned potentials proposed, and r²SCAN+rVV10, optB88-vdW and RPBE are single points on those structures. optB88-vdW is close kin to rev-vdW-DF2, so their agreement shows little, and RPBE has no dispersion, so it binds large fragments too weakly. A star marks what is adsorbed. Each fragment is alone in its cell on a clean face, where a film that grows is crowded and rough. Energies are electronic, with no zero-point energy unless they say so. The slab is Al48Sc16, with its lowest 32 atoms held, in a cell of 1.16 nm² by 25 Å, with a dipole correction. Its k-mesh is 2×2 shifted for structures and 3×3 shifted for energies, which are extrapolated from a Gaussian smearing of 0.2 eV. Each energy had a search for lower electronic states. rev-vdW-DF2's also tested for a magnet, and the other methods have spin only where it found one. Wavenumbers are with the slab held still, so by the reduced mass the stretch of a bond to one of its atoms is too low, by up to about half where that atom is much the lighter. Reactants and products are each at their lowest found, and apart, from runs that aren't among those timed here. Free molecules and solids were relaxed in rev-vdW-DF2 too, in cells and meshes of their own, and each method has one cutoff for them and the slab. Atoms count as bonded within 1.22 times the sum of their covalent radii plus 0.1 Å, and hollows of different stacking aren't told apart.", "search": "The learned potential PET-MAD began 18 scans and 40 guesses with the bonds half made, and refined the lowest, which it also tried at 24 other places. Another learned potential climbed from 32 copies of the lowest tops. DFT tried 3 of the lowest paths, and a lower one may exist. Moves between sites and conformers are taken to be faster than the step. One calculator jumped between all these structures, which is the likely cause of any warning on its trajectory's energy.", "known_errors": ["Against 15 barriers of small molecules on Ru, Rh, Ir and NiAl, derived from measurements (three are those of functionals that match molecular beams, one of them RPBE), the mean absolute error was 0.41 eV (46% of the mean size) in rev-vdW-DF2, 0.50 (55%) in r²SCAN+rVV10, 0.35 (39%) in optB88-vdW and 0.16 (18%) in RPBE. On average rev-vdW-DF2 put the 7 from the gas 0.56 eV (77%) too low, the 5 splittings on the surface 0.29 eV (31%) too low and the 3 recombinations 0.28 eV (22%) too high. In rev-vdW-DF2, 29 differences between them of over 0.2 eV (0.87 on average) were 58% off, and 86% had the right sign. So rev-vdW-DF2 missed our pass mark (0.2 eV and 25%, with differences under 50% off and 85% right in sign). RPBE met it. Trends between faces are barely tested. No measured case had a halogen, a precursor or a large ligand, or was on Mo or a silicide.", "In all 26 whole reactions that were checked against tabulated enthalpies (of metal halides, carbonyls and RuO₄), all four methods put the way from the gaseous precursor to the film too far uphill, by a mean 1.6 to 1.9 eV a molecule (47% to 57% of the mean size). Their spread doesn't show this error, and how it's shared among the steps is unknown.", "A random 162 steps were searched again on PET-MAD alone, about three times as hard and from another seed. In rev-vdW-DF2 its top was over 0.1 eV lower (about 14% of a typical barrier) in 24, and that much higher in 11. Only 10 of the lower ones were converged saddles that lead to the products, and those were at most 0.5 eV lower.", "As a test of the program alone, VASP made r²SCAN+rVV10 single points on the same structures for 1099 steps of smaller fragments without spin. Its barriers differed from our DFT code's by a mean 0.004 eV (0.6% of their mean size), and by at most 0.03."], "outcome": "On the lowest proposed path DFT found no saddle, and its start relaxed straight to the products. The top is no stationary point: DFT relaxed it with its reacting coordinates held where PET-MAD's path was highest, and with springs on any other bond within the adsorbate that was about to part.", "top_above_the_reactants_eV": {"rev-vdW-DF2": 0.05, "r²SCAN+rVV10": 0.06, "optB88-vdW": 0.05, "RPBE": 0.04, "range": "0.02 eV, of values near zero (0.01 eV without RPBE)"}, "top_above_the_free_molecule_eV": {"rev-vdW-DF2": -1.95, "r²SCAN+rVV10": -2.0, "optB88-vdW": -1.98, "RPBE": -0.65, "range": "1.35 eV, 82% of their mean size (0.05 eV without RPBE)", "signs": "agree"}, "rates": {"about": "By transition-state theory, at kT/h over the highest in free energy of the top and the two sides, with no tunnelling, diffusion or count of equivalent paths. Where two fragments meet, a constant is per site, and is to be multiplied by both coverages. The adsorbate's atoms vibrate harmonically on a rigid slab, with imaginary modes and those under 50 cm⁻¹ raised to that, which understates the entropy of what is loosely bound.", "°C": [200, 300, 400], "forward": {"rev-vdW-DF2_zero_point_change_to_the_top_eV": 0.0, "rev-vdW-DF2_prefactor_over_the_top_at_300_°C_per_s": "1.8e+12", "log10_rate_constant_per_s": {"rev-vdW-DF2": [11.8, 11.9, 11.9], "r²SCAN+rVV10": [11.6, 11.7, 11.8], "optB88-vdW": [11.8, 11.9, 11.9], "RPBE": [11.9, 12.0, 12.0], "range": [0.3, 0.3, 0.2], "range_without_RPBE": [0.2, 0.2, 0.1]}}, "backward": {"rev-vdW-DF2_zero_point_change_to_the_top_eV": -0.01, "rev-vdW-DF2_prefactor_over_the_top_at_300_°C_per_s": "1.1e+12", "log10_rate_constant_per_s": {"rev-vdW-DF2": [11.1, 11.2, 11.4], "r²SCAN+rVV10": [10.7, 10.9, 11.1], "optB88-vdW": [11.2, 11.3, 11.4], "RPBE": [9.9, 10.3, 10.6], "range": [1.3, 1.0, 0.8], "range_without_RPBE": [0.5, 0.4, 0.3]}}, "from_the_gas": {"about": "Of an ideal gas that is trapped at every collision, and then either leaves or takes this step, on 15 sites a nm².", "collisions_per_site_and_s_at_10_Pa": [5500.0, 5000.0, 4600.0], "log10_chance_per_collision": {"rev-vdW-DF2": [0.0, 0.0, 0.0], "r²SCAN+rVV10": [0.0, 0.0, 0.0], "optB88-vdW": [0.0, 0.0, 0.0], "RPBE": [0.0, -0.4, -0.9], "range": [0.0, 0.4, 0.9], "range_without_RPBE": [0.0, 0.0, 0.0]}}}, "in_rev-vdW-DF2": {"apart": {"Al(C2H5)2I*": "Al to 2 Al and 1 Sc; C to 1 Sc; H to 1 Sc; I to 1 Al and 1 Sc", "Al(C2H5)2*": "Al to 2 Al and 1 Sc; C to 1 Sc; H to 1 Sc", "I*": "I to 2 Al and 1 Sc"}, "along_the_path": {"top": {"eV_against_the_top_on_the_structures_mesh": 0.0, "parting_Al1–I16_Å": 3.56, "bonded": "Al to 2 Al and 1 Sc; C to 1 Sc; H to 1 Sc; I to 2 Al and 1 Sc"}, "after": {"eV_against_the_top_on_the_structures_mesh": -0.06, "parting_Al1–I16_Å": 4.01, "bonded": "Al to 2 Al and 1 Sc; C to 1 Sc; H to 1 Sc; I to 1 Al and 1 Sc"}}, "at_the_top": {"bonds_to_the_slab_Å": {"Al1–Al(s)": [2.7, 2.79], "Al1–Sc(s)": [2.85], "C2–Sc(s)": [2.78], "H4–Sc(s)": [2.27], "I16–Sc(s)": [2.92], "I16–Al(s)": [3.06, 3.22]}, "own_bonds_Å": {"Al1–C2": 2.02, "C2–C5": 1.54, "Al1–C9": 1.99, "C9–C12": 1.53}, "bader_charge_e": -0.66, "bader_charges_e": {"Al1": 1.46, "C2": -0.7, "C5": 0.03, "C9": -0.65, "C12": 0.04, "I16": -0.61}, "work_function_eV": {"clean": 4.43, "with_it": 4.26}, "d_band_centre_of_the_bonded_atoms_when_clean_eV": 1.95, "largest_move_of_a_slab_atom_Å": 0.15, "wavenumbers_cm-1": "14 41 47 57 69 83 87 98 114 124 144 157 235 245 250 295 509 537 571 606 894 900 932 955 969 1002 1159 1184 1214 1216 1343 1358 1360 1384 1415 1434 1439 1443 2739 2867 2889 2903 2907 2935 2949 2964 2976 2981", "structure_Å": "Al1 0.00 0.00 2.12; C2 1.78 0.75 2.71; H3 1.41 1.58 3.35; H4 2.47 1.28 2.01; C5 2.63 -0.22 3.54; H6 3.47 0.31 4.04; H7 3.07 -1.01 2.92; H8 2.04 -0.71 4.33; C9 -1.32 -0.05 3.60; H10 -1.20 0.96 4.05; H11 -0.95 -0.75 4.37; C12 -2.80 -0.31 3.33; H13 -2.98 -1.34 2.96; H14 -3.19 0.38 2.56; H15 -3.42 -0.17 4.23; I16 0.12 -3.54 2.43; Sc(s) 1.65 0.82 -0.06; Al(s) -1.28 0.88 -0.08; Al(s) 0.20 -1.62 -0.15; Sc(s) -1.22 -4.17 -0.08; Al(s) 1.74 -4.25 -0.07"}}, "notes": ["No barrier was sought between the gas and its adsorbed state."], "run_times": ["a search for a fragment's poses with the learned potential PET-MAD (80 atoms): 629 s on 16 vCPUs (AMD EPYC).", "a search for a step's saddles with the learned potential PET-MAD (80 atoms): 528 s on 16 vCPUs (AMD EPYC).", "rev-vdW-DF2 search for a saddle and its ends in our DFT code, with the learned potential PET-MAD choosing the steps, 2 runs (80 atoms): 365 to 744 s each on 16 vCPUs (AMD EPYC).", "rev-vdW-DF2 relaxation of a slab in our DFT code (64 atoms): 17 s on 16 vCPUs (AMD EPYC).", "rev-vdW-DF2 single point on a slab in our DFT code, with a search for lower electronic states, 3 runs (64 to 80 atoms): 14 to 230 s each on 16 vCPUs (AMD EPYC).", "r²SCAN+rVV10 single point on a slab in our DFT code, with a search for lower electronic states, 2 runs (64 to 80 atoms): 59 to 75 s each on 16 vCPUs (AMD EPYC).", "optB88-vdW single point on a slab in our DFT code, with a search for lower electronic states, 2 runs (64 to 80 atoms): 23 to 29 s each on 16 vCPUs (AMD EPYC).", "RPBE single point on a slab in our DFT code, with a search for lower electronic states, 2 runs (64 to 80 atoms): 12 to 28 s each on 16 vCPUs (AMD EPYC, Intel Xeon).", "searches for saddles and their ends with a learned potential, and not DFT (80 atoms): 21 s on one shared H100.", "rev-vdW-DF2 force constants of an adsorbate by finite differences in our DFT code, 3 runs (80 atoms): 269 to 519 s each on 16 vCPUs (AMD EPYC, Intel Xeon)."]}